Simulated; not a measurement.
{"series": "TiHBr3* → TiBr3* + H*, on the clean faces of conductors", "what_changes": "the face", "about": "These values are gathered from the members' own records, and the series may have further members that aren't given here. A pair of members is compared in the methods that have both. The methods disagree on it if two put it in opposite orders, each by more than any stated margin, and it's otherwise too close to tell if one is within that margin. Signs are counted likewise. A percentage is null where the mean size is within the margin. Agreement between methods doesn't show that they're right.", "quantities": [{"quantity": "the reaction's energy, in eV", "methods_and_checks": ["Plane-wave PAW DFT. rev-vdW-DF2 made the structures and vibrations, from starts that learned potentials proposed, and r²SCAN+rVV10, optB88-vdW and RPBE are single points on those structures. optB88-vdW is close kin to rev-vdW-DF2, so their agreement shows little, and RPBE has no dispersion, so it binds large fragments too weakly. A star marks what is adsorbed. Each fragment is alone in its cell on a clean face, where a film that grows is crowded and rough. Energies are electronic, with no zero-point energy unless they say so. Against 9 binding energies of H, O and small molecules on Ru, Rh and Ir, derived from measurements, the mean absolute error was 0.33 eV (29% of the mean size) in rev-vdW-DF2, 0.49 (43%) in r²SCAN+rVV10, 0.33 (29%) in optB88-vdW and 0.29 (25%) in RPBE. In rev-vdW-DF2, all of them were too strong. RPBE's error is mostly that of NH₃ and two alkanes, which it binds too weakly or not at all. In rev-vdW-DF2, 7 differences between them of over 0.2 eV (0.61 on average) were 25% off, and 100% had the right sign. So rev-vdW-DF2 missed our pass mark (0.2 eV and 25%, with differences under 50% off and 85% right in sign). Trends between faces are barely tested. No measured case had a halogen, a precursor or a large ligand, or was on Mo or a compound. In all 26 whole reactions that were checked against tabulated enthalpies (of metal halides, carbonyls and RuO₄), all four methods put the way from the gaseous precursor to the film too far uphill, by a mean 1.6 to 1.9 eV a molecule (47% to 57% of the mean size). Their spread doesn't show this error, and how it's shared among the steps is unknown."], "members": [{"member": "Al₃Ti(110)", "note": "TiBr3* has a moment in r²SCAN+rVV10 that differs from rev-vdW-DF2's by over 2 μB, so that energy may include the slab's own magnetism. TiBr3* had the program's warning on its electronic state: unconfirmed state.", "rev-vdW-DF2": 0.35, "r²SCAN+rVV10": 0.24, "optB88-vdW": 0.38, "RPBE": 0.35}, {"member": "γ-TiAl(110)", "note": "TiBr3* has a moment, but r²SCAN+rVV10 would make the whole slab a magnet. So that method ran without spin, and its energy includes rev-vdW-DF2's change with spin, of -0.00 eV. TiBr3* has a moment in RPBE that differs from rev-vdW-DF2's by over 2 μB, so that energy may include the slab's own magnetism.", "rev-vdW-DF2": -0.05, "r²SCAN+rVV10": -0.03, "optB88-vdW": -0.01, "RPBE": -0.05}], "agreement": {"margin": 0.05, "all methods but RPBE": {"on_each_member's_sign": {"agree": 1, "disagree": 0, "too_close_to_tell": 1}, "on_each_pair's_order": {"agree": 1, "disagree": 0}}, "all methods": {"on_each_member's_sign": {"agree": 1, "disagree": 0, "too_close_to_tell": 1}, "on_each_pair's_order": {"agree": 1, "disagree": 0}}, "r²SCAN+rVV10 against rev-vdW-DF2": {"on_each_member's_sign": {"agree": 1, "disagree": 0, "too_close_to_tell": 1}, "on_each_pair's_order": {"agree": 1, "disagree": 0}, "mean_difference": -0.045, "mean_absolute_difference_as_percent_of_the_mean_size": 32.5, "mean_absolute_difference_in_changes_between_members_as_percent_of_their_mean_size": 32.5}, "optB88-vdW against rev-vdW-DF2": {"on_each_member's_sign": {"agree": 1, "disagree": 0, "too_close_to_tell": 1}, "on_each_pair's_order": {"agree": 1, "disagree": 0}, "mean_difference": 0.035, "mean_absolute_difference_as_percent_of_the_mean_size": 17.5, "mean_absolute_difference_in_changes_between_members_as_percent_of_their_mean_size": 2.5}, "RPBE against rev-vdW-DF2": {"on_each_member's_sign": {"agree": 1, "disagree": 0, "too_close_to_tell": 1}, "on_each_pair's_order": {"agree": 1, "disagree": 0}, "mean_difference": 0.0, "mean_absolute_difference_as_percent_of_the_mean_size": 0.0, "mean_absolute_difference_in_changes_between_members_as_percent_of_their_mean_size": 0.0}}}, {"quantity": "the barrier, as the rise from the reactants to the highest of them, the top and the products, in eV", "methods_and_checks": ["Plane-wave PAW DFT. rev-vdW-DF2 made the structures and vibrations, from starts that learned potentials proposed, and r²SCAN+rVV10, optB88-vdW and RPBE are single points on those structures. optB88-vdW is close kin to rev-vdW-DF2, so their agreement shows little, and RPBE has no dispersion, so it binds large fragments too weakly. A star marks what is adsorbed. Each fragment is alone in its cell on a clean face, where a film that grows is crowded and rough. Energies are electronic, with no zero-point energy unless they say so. Against 15 barriers of small molecules on Ru, Rh, Ir and NiAl, derived from measurements (three are those of functionals that match molecular beams, one of them RPBE), the mean absolute error was 0.41 eV (46% of the mean size) in rev-vdW-DF2, 0.50 (55%) in r²SCAN+rVV10, 0.35 (39%) in optB88-vdW and 0.16 (18%) in RPBE. On average rev-vdW-DF2 put the 7 from the gas 0.56 eV (77%) too low, the 5 splittings on the surface 0.29 eV (31%) too low and the 3 recombinations 0.28 eV (22%) too high. In rev-vdW-DF2, 29 differences between them of over 0.2 eV (0.87 on average) were 58% off, and 86% had the right sign. So rev-vdW-DF2 missed our pass mark (0.2 eV and 25%, with differences under 50% off and 85% right in sign). RPBE met it. Trends between faces are barely tested. No measured case had a halogen, a precursor or a large ligand, or was on Mo or a silicide. In all 26 whole reactions that were checked against tabulated enthalpies (of metal halides, carbonyls and RuO₄), all four methods put the way from the gaseous precursor to the film too far uphill, by a mean 1.6 to 1.9 eV a molecule (47% to 57% of the mean size). Their spread doesn't show this error, and how it's shared among the steps is unknown."], "members": [{"member": "Al₃Ti(110)", "note": "TiBr3* has a moment in r²SCAN+rVV10 that differs from rev-vdW-DF2's by over 2 μB, so that energy may include the slab's own magnetism. TiBr3* had the program's warning on its electronic state: unconfirmed state. The top has a moment in r²SCAN+rVV10 that differs from rev-vdW-DF2's by over 2 μB, so that energy may include the slab's own magnetism.", "rev-vdW-DF2": 0.73, "r²SCAN+rVV10": 0.68, "optB88-vdW": 0.75, "RPBE": 0.69}, {"member": "γ-TiAl(110)", "note": "TiBr3* has a moment, but r²SCAN+rVV10 would make the whole slab a magnet. So that method ran without spin, and its energy includes rev-vdW-DF2's change with spin, of -0.00 eV. TiBr3* has a moment in RPBE that differs from rev-vdW-DF2's by over 2 μB, so that energy may include the slab's own magnetism. The top has a moment, but r²SCAN+rVV10 would make the whole slab a magnet. So that method ran without spin, and its energy includes rev-vdW-DF2's change with spin, of -0.01 eV. The top has a moment in RPBE that differs from rev-vdW-DF2's by over 2 μB, so that energy may include the slab's own magnetism.", "rev-vdW-DF2": 0.45, "r²SCAN+rVV10": 0.51, "optB88-vdW": 0.46, "RPBE": 0.4}], "agreement": {"margin": 0.05, "all methods but RPBE": {"on_each_member's_sign": {"agree": 2, "disagree": 0}, "on_each_pair's_order": {"agree": 1, "disagree": 0}}, "all methods": {"on_each_member's_sign": {"agree": 2, "disagree": 0}, "on_each_pair's_order": {"agree": 1, "disagree": 0}}, "r²SCAN+rVV10 against rev-vdW-DF2": {"on_each_member's_sign": {"agree": 2, "disagree": 0}, "on_each_pair's_order": {"agree": 1, "disagree": 0}, "mean_difference": 0.005, "mean_absolute_difference_as_percent_of_the_mean_size": 9.3, "mean_absolute_difference_in_changes_between_members_as_percent_of_their_mean_size": 39.3}, "optB88-vdW against rev-vdW-DF2": {"on_each_member's_sign": {"agree": 2, "disagree": 0}, "on_each_pair's_order": {"agree": 1, "disagree": 0}, "mean_difference": 0.015, "mean_absolute_difference_as_percent_of_the_mean_size": 2.5, "mean_absolute_difference_in_changes_between_members_as_percent_of_their_mean_size": 3.6}, "RPBE against rev-vdW-DF2": {"on_each_member's_sign": {"agree": 2, "disagree": 0}, "on_each_pair's_order": {"agree": 1, "disagree": 0}, "mean_difference": -0.045, "mean_absolute_difference_as_percent_of_the_mean_size": 7.6, "mean_absolute_difference_in_changes_between_members_as_percent_of_their_mean_size": 3.6}}}]}